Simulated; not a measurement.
{"formula": "ScGaS2", "space_group": "P6_3/mmc", "property": "relaxed structure and formation energy", "method": {"name": "r²SCAN", "program": "dft", "known_error": "On compounds other than oxides and halides in our tests, it missed measured formation enthalpies by 0.06 eV per atom and volumes by 1.6% on average. Its competing phases and elements may have used any of our builds. Put on one zero, their energies agreed within 0.13 meV per atom in nine of ten, but about one magnetic run in fifty ended in another state."}, "notes": ["A learned potential took the relaxation's first steps, and DFT finished it. No distortion of lower symmetry was looked for, except any that an order of spins or orbitals brings, so the crystal may be unstable against one.", "The hull is built from a list of measured and predicted phases of these elements, in the same method. Most of those were relaxed by a learned potential and then loosely by DFT, which in a few left the potential's cell as it was.", "In our tests the cohesive energies of 22 transition metals missed by 0.4 eV per atom on average, and a compound carries its elements' errors in proportion.", "The formation energy is relative to hcp Sc (ferromagnetic in r²SCAN, unlike the real metal; the moments lower that metal by about 40 meV per Sc atom), α-Ga and orthorhombic S₈.", "Our list of phases has no other structure of this formula, so none was compared."], "caution": "Some of these results are doubtful; see the notes after them.", "structure": {"cell": {"a": 3.716, "c": 14.054}, "sites": [["Sc", "2a", 0, 0, 0], ["Ga", "2c", "1/3", "2/3", 0.25], ["S", "4f", "1/3", "2/3", 0.6034]], "relaxed_in": "r²SCAN", "before_relaxation": {"source": "a calculated one from the Alexandria database", "space_group": "P6_3/mmc", "cell": {"a": 3.724, "c": 14.089}, "sites": [["Sc", "2a", 0, 0, 0], ["Ga", "2c", "1/3", "2/3", 0.25], ["S", "4f", "1/3", "2/3", 0.6037]]}}, "values": {"formation_energy_eV_per_atom": -1.406, "energy_above_hull_meV_per_atom": 162, "cohesive_energy_eV_per_atom": 4.6, "band_gap_eV": 0.61, "gap_is_direct": false, "least_direct_gap_eV": 1.28, "density_g_per_cm3": 3.53, "volume_Å3_per_atom": 21.01, "magnetic_order": "none", "dimensions_of_bonding": 3, "is_polar": false, "nearest_neighbours_Å": {"Sc–S": 2.59, "Ga–S": 2.97}, "neighbours": {"Sc": "6 S at 2.59 Å [ScS₆ octahedron]", "Ga": "6 S at 2.97 Å [GaS₆ trigonal prism]", "S": "3 Sc at 2.59 Å and 3 Ga at 2.97 Å"}, "shortest_distances_of_other_pairs_Å": {"Sc–Sc": 3.72, "Ga–Ga": 3.72}, "lowest_mixture_of_other_formulas": [{"formula": "Sc2S3", "space_group": "Fddd", "share_of_atoms": 0.625, "formation_energy_eV_per_atom": -2.197, "structure_is_from": "the Materials Project"}, {"formula": "GaS", "space_group": "P6_3/mmc", "share_of_atoms": 0.25, "formation_energy_eV_per_atom": -0.777, "structure_is_from": "the Materials Project"}, {"formula": "Ga", "share_of_atoms": 0.125}], "energy_above_that_mixture_meV_per_atom": 162}, "notes_on_the_results": {"notes": ["With a gap as narrow as this crystal's, r²SCAN can put the wrong valley lowest, as it does in Ge.", "Through its 6 S, Sc shares edges with 6 Sc and 6 Ga, and corners with 6 Ga. Through its 6 S, Ga shares edges with 6 Sc and 6 Ga, and corners with 6 Sc.", "The relaxed crystal is itself among the listed phases, one built by analogy with a form of TlScS₂.", "No moments survive from a start with parallel spins.", "The band gap is indirect, from Γ to M. The least direct gap lies at Γ.", "At its size, the gap in r²SCAN is typically 20 to 40% too narrow, by our tests, and can be under half the real one."]}, "run_times": {"relaxation_and_ground_state": ["The learned potential PET-MAD, first guess at the structure, which DFT may not use (8 atoms): 16 s on 4 vCPUs (AMD EPYC).", "r²SCAN single point, 2 runs (8 atoms): 7 s (72 k-points, spin-polarised) and 9 s (400 k-points) on 4 vCPUs (AMD EPYC).", "r²SCAN relaxation, 2 runs (8 atoms): 9 s (128 k-points, 5 steps) and 12 s (300 k-points, 3 steps) on 4 vCPUs (AMD EPYC).", "r²SCAN single point with band energies, 2 runs (8 atoms, 243 k-points): 6 s (bands at 8 k-points) and 12 s (bands at 78 k-points) on 4 vCPUs (AMD EPYC).", "Together these used 4.7 vCPU-minutes."]}}